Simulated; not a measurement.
{"formula": "Mn2Ru4GaGe", "space_group": "R-3m", "property": "Bader charges", "method": {"name": "r²SCAN, with Bader's analysis of the density", "program": "our DFT code", "known_error": "In our tests on over 100 crystals, our DFT code's and VASP's mean charges of an element differed by 0.01 e in the median, and by about 0.3 e at most, in perchlorates, where our DFT code's match a calculation with all the electrons."}, "notes": ["Sites are numbered by element in the order of the structure's list, and are given only where an element's atoms differ by 0.05 e or more.", "A Bader charge is not an oxidation state: in a salt it's usually smaller, and in an alloy it also counts how the atoms share the space.", "Our own script averages the atoms' charges, and gives any maximum of the density on a bond between two like atoms of a non-metal or metalloid to those atoms.", "Electrons between the atoms, as in an electride, count as an atom's unless the density has a maximum there.", "The remaining notes are on the crystal's structure and ground state.", "r²SCAN can give a metal moments that are too large, or that the real one lacks, and can choose the wrong order."], "structure": {"cell": {"a": 4.22, "c": 20.633}, "sites": [["Mn", "6c", 0, 0, 0.2514], ["Ru", "6c", 0, 0, 0.1263], ["Ru", "6c", 0, 0, 0.3761], ["Ga", "3a", 0, 0, 0], ["Ge", "3b", 0, 0, 0.5]], "relaxed_in": "r²SCAN", "starting_structure": "a calculated one, made by putting other elements into a structure from the Materials Project or the Crystallography Open Database and relaxing it with the learned potential PET-OMat"}, "values": {"mean_charges_e": {"Mn": 0.77, "Ru": -0.55, "Ga": 0.43, "Ge": 0.23}, "charges_of_unlike_sites_e": {"Ru1": -0.51, "Ru2": -0.58}, "mean_basin_volumes_Å3": {"Mn": 9.7, "Ru": 15.9, "Ga": 11.1, "Ge": 12.3}}, "ground_state": {"method": "r²SCAN", "program": "our DFT code", "energy_above_hull_meV_per_atom": 0, "magnetic_order": "antiferromagnetic"}, "run_times": {"this_property": ["Our DFT code, r²SCAN single point with Bader charges (8 atoms, 864 k-points, spin-polarised): 2.1 min on 4 vCPUs (AMD EPYC)."]}}